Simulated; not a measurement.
{"formula": "SrMn2As2", "space_group": "I4/mmm", "property": "magnetic ordering temperature, exchange couplings and magnons", "method": {"name": "r²SCAN linear response, with a classical Monte Carlo", "program": "The DFT code and UppASD 6.0.2"}, "notes": ["The spins are turned slightly, with all the electrons free to relax, and the energy is mapped on E = −Σ J e·e over pairs of unit vectors, so a positive J favours parallel spins.", "The magnons are from linear spin-wave theory without anisotropy.", "The Curie–Weiss temperature is much rougher than an ordering temperature, and can have the wrong sign where couplings compete.", "A coupling's neighbours are the number of such pairs that an atom of its first site has, on average.", "With the same couplings, quantum spins S would have mean-field and Curie–Weiss temperatures (S + 1)/S times as large as these classical ones.", "The remaining notes are on the crystal's structure and ground state.", "r²SCAN can choose the wrong magnetic order, or give one to a crystal that really has none."], "caution": "Some of these results are doubtful; see the notes after them.", "structure": {"cell": {"a": 4.085, "c": 13.083}, "sites": [["Sr", "2a", 0, 0, 0], ["Mn", "4d", 0, 0.5, 0.25], ["As", "4e", 0, 0, 0.3651]], "relaxed_in": "r²SCAN", "starting_structure": "a calculated one from the Open Quantum Materials Database"}, "values": {"neel_temperature_K": 390, "mean_field_temperature_K": 984, "curie_weiss_temperature_K": -2650, "model_keeps_the_order": true, "magnon_bandwidth_meV": 115, "fastest_magnon_speed_km_per_s": 44, "slowest_magnon_speed_km_per_s": 27, "mean_spins_with_what_they_induce_μB": {"Mn": 4.42}, "chief_couplings": [{"pair": "Mn–Mn", "distance_Å": 2.89, "neighbours": 4, "spins": "opposed", "J_meV": -103.1}, {"pair": "Mn–Mn", "distance_Å": 4.08, "neighbours": 4, "spins": "parallel", "J_meV": -46.9}, {"pair": "Mn–Mn", "distance_Å": 6.54, "neighbours": 2, "spins": "opposed", "J_meV": -17.1}, {"pair": "Mn–Mn", "distance_Å": 7.15, "neighbours": 8, "spins": "parallel", "J_meV": -4.0}, {"pair": "Mn–Mn", "distance_Å": 7.71, "neighbours": 4, "spins": "opposed", "J_meV": -3.7}, {"pair": "Mn–Mn", "distance_Å": 7.71, "neighbours": 4, "spins": "opposed", "J_meV": -1.2}]}, "measured": ["Measured on SrMn2As2 (P-3m1): Néel temperature 120 K (by heat capacity, on a single crystal)."], "ground_state": {"method": "r²SCAN", "program": "dft", "energy_above_hull_meV_per_atom": 0, "magnetic_order": "antiferromagnetic"}, "notes_on_the_results": {"notes": ["In this calculation it is an insulator.", "All of one atom's couplings add up to: Mn +254 meV. In such a sum each counts as positive where it favours this order. The model fades them out between 7 and 14 Å, and each sum is of the faded ones, though the chief couplings are given whole. In the model, parallel spins lie 470 meV per spin above this order, with the structure held.", "In the model this order is stable against every small turn, so no spiral, canting or other order lies lower.", "Couplings that oppose this order cancel 47% of those that favour it. The Monte Carlo's figure is sensitive to errors in that share.", "The response is on a k-mesh of 243 points, with a smearing of 0.05 eV.", "For Cr, Mn, Fe and Ni, r²SCAN's couplings are usually too strong (judging by Alaei et al., arXiv:2504.15764). Classical spins order too low, which partly hides that in the temperature.", "The remaining notes are on the crystal's structure and ground state.", "Without a U, the gap in r²SCAN of a compound with moments on an open d shell can be several times too narrow."]}, "run_times": {"this_property": ["r²SCAN single point (5 atoms, 147 k-points, spin-polarised, light settings): 7 s on 4 vCPUs (AMD EPYC).", "r²SCAN single point with exchange couplings (5 atoms, 243 k-points, spin-polarised): 5.5 min on 4 vCPUs (Intel Xeon).", "UppASD, classical Heisenberg Monte Carlo temperature scan with the model's ground state and spin waves (2 spins and 208 couplings per cell, supercells of some thousands of spins): 2.5 min on 2 vCPUs (Intel Xeon).", "Together these used 27 vCPU-minutes."]}}